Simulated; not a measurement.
{"formula": "CaSeO3", "space_group": "P2_1/c", "property": "orbital make-up of the electronic states", "method": {"name": "r²SCAN+rVV10, with Löwdin's projections of the states", "program": "our DFT code", "known_error": "In our tests on 61 crystals, our DFT code and VASP agreed within 0.05 eV on a centre and 1 point on a share nine times in ten, but another choice of orbitals often changes a share by 10 to 60% of itself, and typically moves a centre by 0.1 eV, or by 0.3 for an early metal's d and 0.7 for a metal's p."}, "notes": ["Our DFT code projects the states on free atoms' orbitals, made orthogonal by Löwdin's method, and our own script averages over energy, so counts and shares are approximate.", "A shell's centre is the mean energy of the middle 80% of its filled states, over all its element's atoms, and its marks are the means around their 10% and 90% points. Its count includes its share of the bonds, so a formally empty shell has one too.", "What a shell has below the lowest energy that is counted, as in the 2s bands of N, O and F, is left out, so its count can be short.", "Energies are from the valence-band top, and states are counted down to −12 eV. A shell may have gaps between its marks, so its centre is a mean and needn't be a level. Weight in a distant band can pull a mark far out, and the centre too.", "The shares of the highest filled and the lowest empty state are means over any states that are degenerate with them. Those within 0.3 eV can differ, since a flatter band nearby can outweigh that state.", "The rest of the states lies in shells that aren't named, such as most elements' outer s, or in no orbital, as between the atoms. Most metals' empty p shells aren't projected on, so their neighbours' counts and shares take in part of that weight.", "The empty d shell of Ca is projected on for the shares, and not for the counts.", "The d shell of Ca is wide enough to take in part of the neighbours' states, so its weight in the filled states can be too high.", "These states are calculated without spin–orbit coupling, which would split Se 4p.", "The remaining notes are on the crystal's structure and ground state.", "A crystal with this formula and space group has been made, but this one began from another, predicted structure, and needn't have the same arrangement of atoms.", "The gap in r²SCAN+rVV10 is typically 20 to 30% too narrow, by our tests."], "structure": {"cell": {"a": 6.287, "b": 6.371, "c": 8.251, "beta": 101.25}, "sites": [["Ca", "4e", 0.0617, 0.1574, 0.2021], ["Se", "4e", 0.3189, 0.6593, 0.0987], ["O", "4e", 0.0952, 0.6761, 0.5817], ["O", "4e", 0.2399, 0.0254, 0.7241], ["O", "4e", 0.2611, 0.5565, 0.9071]], "relaxed_in": "r²SCAN+rVV10", "starting_structure": "a calculated one from the Alexandria database"}, "values": {"filled_shells": {"Se 4p": {"electrons_per_atom": 2.1, "centre_eV": -4.74, "lower_mark_eV": -5.9, "upper_mark_eV": -1.3}, "O 2p": {"electrons_per_atom": 5.0, "centre_eV": -2.5, "lower_mark_eV": -5.6, "upper_mark_eV": -0.8}}, "shares_within_0.3_eV_of_the_valence_band_top_percent": {"O 2p": 75, "Se 4p": 11, "Ca 3d": 2, "the rest": 12}, "shares_within_0.3_eV_of_the_conduction_band_bottom_percent": {"Se 4p": 39, "O 2p": 18, "Ca 3d": 18, "the rest": 26}, "shares_of_the_highest_filled_state_percent": {"O 2p": 75, "Se 4p": 11, "Ca 3d": 2, "the rest": 12}, "shares_of_the_lowest_empty_state_percent": {"Se 4p": 41, "O 2p": 20, "Ca 3d": 13, "the rest": 25}}, "ground_state": {"method": "r²SCAN+rVV10", "program": "our DFT code", "energy_above_hull_meV_per_atom": 57, "magnetic_order": "none"}, "notes_on_the_results": {"notes": ["The remaining notes are on the crystal's structure and ground state.", "The crystal lies 57 meV per atom above another structure of this formula, one from the Materials Project in space group P2_1/c too but with its atoms arranged differently."]}, "run_times": {"this_property": ["Our DFT code, r²SCAN+rVV10 single point with density of states, 2 runs (20 atoms, 48 k-points, 567-point k-mesh for the density of states): 29 to 46 s each on 16 vCPUs (AMD EPYC).", "Of these, the runs added for the analysis of the shells (methods run: r²SCAN+rVV10) used 7.7 vCPU-minutes.", "Of these, the runs added for the analysis of the band edges (methods run: r²SCAN+rVV10) used 12 vCPU-minutes.", "A calculation may also rest on runs that weren't added for it."]}}